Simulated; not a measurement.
{"formula": "MgAl2O4", "space_group": "Fd-3m", "property": "sound speeds, the Debye temperature, and rough estimates of the thermal conductivity", "method": {"name": "Christoffel's equation for sound, starting from the crystal as relaxed in MS2", "program": "VASP 6.6.1", "run_in": "MS2", "by_quantity": ["Debye temperature, longitudinal speed of sound, transverse speed of sound: MS2, from the elastic constants"], "in_general": "The elastic constants, from strained cells in the ground state's own method, give the speeds and the Debye temperature. Cahill's model gives the conductivity of a glass, and Slack's formula a rough one for the crystal, with no scattering calculated and the anharmonicity guessed from Poisson's ratio. In our test on 51 measured crystals, with r²SCAN's elastic constants, Slack's was typically off by a factor of 2.6, either way. The ground state's own program gives the stresses. Our own scripts fit the elastic constants to them, and apply the published formulas."}, "structure": {"origin_choice": 2, "cell": {"a": 8.079}, "sites": [["Mg", "8a", 0.125, 0.125, 0.125], ["Al", "16d", 0.5, 0.5, 0.5], ["O", "32e", 0.2635, 0.2635, 0.2635]], "relaxed_in": "MS2", "starting_structure": "a measured one from the Crystallography Open Database"}, "values": {"longitudinal_sound_speed_of_a_polycrystal_in_km/s": 9.74, "shear_sound_speed_of_a_polycrystal_in_km/s": 5.41, "Debye_mean_of_the_sound_speeds_in_km/s": 5.93, "highest_sound_speed_in_any_direction_in_km/s": 10.59, "lowest_sound_speed_in_any_direction_in_km/s": 4.11, "acoustic_impedance_of_a_polycrystal_in_MRayl": 34.9, "Debye_temperature_from_the_elastic_constants_in_K": 837, "least_lattice_thermal_conductivity_at_300_K_by_Cahill's_model_in_W/(m_K)": 1.66, "lattice_thermal_conductivity_at_300_K_by_Slack's_formula_in_W/(m_K)": 17.0}, "notes_on_the_results": {"notes": ["Sound, from the elastic constants by VASP's MS2: in a polycrystal 9.74 km/s lengthwise and 5.41 in shear, from a bulk modulus of 200 GPa, a shear modulus of 105 GPa and a density of 3.58 g/cm³. Its acoustic impedance is 34.9 MRayl.", "The three waves' speeds in km/s are 8.85, 6.50 and 6.50 along a. Over all directions they range from 4.11 to 10.59.", "Debye temperature: 837 K, from a mean speed of 5.93 km/s, which is over the single crystal's directions and weights the slowest waves most.", "Cahill's model gives 1.66 W/(m K) at 300 K for the conductivity that its lattice would have as a glass, which is roughly the least that it could have.", "Slack's formula gives 17 W/(m K) at 300 K, for 14 atoms in the primitive cell and a Grüneisen parameter of 1.64, which is only guessed from Poisson's ratio, 0.28. No scattering of phonons was calculated."]}, "run_times": {"this_calculation": ["The learned potential PET-OMat, finite-difference Hessian to precondition DFT's relaxation, 3 runs (14 atoms): 18 to 19 s each on 4 vCPUs (AMD EPYC), summing to 56 s.", "VASP, MS2 relaxation in a fixed cell for the elastic constants, 2 runs (14 atoms, 5×5×5 k-mesh, 3 steps): 2.7 to 2.8 min each on 16 vCPUs (Intel Xeon).", "VASP, MS2 relaxation in a fixed cell for the elastic constants (14 atoms, 5×5×5 k-mesh, 1 step): 69 s on 4 vCPUs (AMD EPYC).", "Together these used 97 vCPU-minutes."]}}